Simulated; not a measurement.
{"formula": "Sr2YFeO5", "space_group": "Cmc2_1", "property": "Bader charges", "method": {"name": "r²SCAN+U (U = 2.5 eV on Fe), with Bader's analysis of the density", "program": "our DFT code", "known_error": "In our tests on over 100 crystals, our DFT code's and VASP's mean charges of an element differed by 0.01 e in the median, and by about 0.3 e at most, in perchlorates, where our DFT code's match a calculation with all the electrons."}, "notes": ["Sites are numbered by element in the order of the structure's list, and are given only where an element's atoms differ by 0.05 e or more.", "A Bader charge is not an oxidation state: in a salt it's usually smaller, and in an alloy it also counts how the atoms share the space.", "Our own script averages the atoms' charges, and gives any maximum of the density on a bond between two like atoms of a non-metal or metalloid to those atoms.", "The remaining notes are on the crystal's structure and ground state.", "In our tests on oxides, the gap in r²SCAN with a U missed measured ones by 0.5 eV on average, and was about as often too wide as too narrow.", "r²SCAN+U can choose the wrong magnetic order, or give one to a crystal that really has none."], "structure": {"cell": {"a": 3.4, "b": 14.204, "c": 10.716}, "sites": [["Sr", "4a", 0, 0.1167, 0], ["Sr", "4a", 0, 0.1332, 0.4207], ["Y", "4a", 0, 0.2146, 0.7026], ["Fe", "4a", 0, 0.4947, 0.2358], ["O", "4a", 0, 0.0491, 0.6752], ["O", "4a", 0, 0.2881, 0.0621], ["O", "4a", 0, 0.3, 0.3394], ["O", "4a", 0, 0.3741, 0.6964], ["O", "4a", 0, 0.4979, 0.9098]], "relaxed_in": "r²SCAN+U (U = 2.5 eV on Fe)", "starting_structure": "a calculated one from the Alexandria database"}, "values": {"mean_charges_e": {"Sr": 1.58, "Y": 2.16, "Fe": 1.76, "O": -1.42}, "charges_of_unlike_sites_e": {"O1": -1.35, "O2": -1.48, "O3": -1.48, "O4": -1.4, "O5": -1.37}, "mean_basin_volumes_Å3": {"Sr": 16.2, "Y": 12.3, "Fe": 9.4, "O": 15.0}}, "ground_state": {"method": "r²SCAN+U", "program": "our DFT code", "energy_above_hull_meV_per_atom": 47, "magnetic_order": "antiferromagnetic"}, "run_times": {"this_property": ["Our DFT code, r²SCAN+U single point with Bader charges (36 atoms, 90 k-points, spin-polarised): 2.1 min on 16 vCPUs (AMD EPYC)."]}}